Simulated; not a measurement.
{"series": "Ni in place of In at the dislocations of InP", "what_changes": "the dislocation", "about": "These values are gathered from the members' own records, and the series may have further members that aren't given here. A pair of members is compared in the methods that have both. The methods disagree on it if two put it in opposite orders, each by more than any stated margin, and it's otherwise too close to tell if one is within that margin. Signs are counted likewise. A percentage is null where the mean size is within the margin. Agreement between methods doesn't show that they're right.", "quantities": [{"quantity": "the binding energy at the best place found, with the Fermi level at mid-gap unless a note says otherwise, in eV (positive for attraction)", "methods_and_checks": ["Plane-wave PAW DFT, on periodic arrays of dislocations 1 to 4 nm apart. r²SCAN relaxed the structures, and the other methods are single points. This kind of calculation missed its small check against measurements. In Si, r²SCAN binds neutral O 44% and neutral B 90% more strongly than measured, and neutral Au 53% more weakly, though measurements average over sites. A weaker check of sites, mostly against images of nitride alloys, passed with 9 of 10: in eight cases in GaN, AlN and diamond (four from one experiment) r²SCAN puts the solute on the observed side of the core, as its size alone would, and in GaN it picks the dislocation that gathers more Al, but not the one that gathers more Mg. Binding energies in other hosts, and the charge levels, are unchecked."], "members": [{"member": "30° Shockley partial (In core)", "note": "Its charge is 0 at the core and −1 in the perfect crystal. Its Fermi level is 65% of the way up the gap.", "r²SCAN": 0.76, "HSE06": 0.71, "dielectric-dependent r²SCAN hybrid": 0.59}, {"member": "30° Shockley partial (P core)", "note": "Its charge is −1 at the core and −1 in the perfect crystal. Its record lists doubts.", "r²SCAN": 0.49, "HSE06": 0.47, "dielectric-dependent r²SCAN hybrid": 0.47}, {"member": "90° Shockley partial (In core; double period)", "note": "Its charge is +2 at the core and −1 in the perfect crystal. Its Fermi level is 64% of the way up the gap. Its record lists doubts."}, {"member": "90° Shockley partial (P core; double period)", "note": "Its charge is −1 at the core and −1 in the perfect crystal. Its record lists doubts.", "HSE06": 0.71, "dielectric-dependent r²SCAN hybrid": 0.71}, {"member": "perfect 60° dislocation (In core)", "note": "Its charge is 0 at the core and −1 in the perfect crystal.", "r²SCAN": 0.74, "HSE06": 0.55, "dielectric-dependent r²SCAN hybrid": 0.52}, {"member": "perfect 60° dislocation (P core)", "note": "Its charge is +1 at the core and −1 in the perfect crystal. Its Fermi level is 63% of the way up the gap. Its record lists doubts.", "r²SCAN": 0.8, "HSE06": 0.94, "dielectric-dependent r²SCAN hybrid": 0.7}, {"member": "Lomer edge dislocation (In core)", "note": "Its charge is +1 at the core and −1 in the perfect crystal. Its record lists doubts."}, {"member": "Lomer edge dislocation (P core)", "note": "Its charge is −1 at the core and −1 in the perfect crystal. Its record lists doubts.", "r²SCAN": 0.89, "HSE06": 0.8, "dielectric-dependent r²SCAN hybrid": 0.83}, {"member": "perfect screw dislocation (glide set)", "note": "Its charge is 0 at the core and −1 in the perfect crystal.", "r²SCAN": 0.58, "HSE06": 0.79, "dielectric-dependent r²SCAN hybrid": 0.58}]}]}